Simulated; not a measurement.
{"formula": "Na2UPuBr8", "space_group": "P2/m", "property": "refractive index and optical absorption", "method": {"name": "r²SCAN+U by independent particles, moved to HSE06's gap, without excitons, local fields, phonons or spin–orbit coupling", "program": "dft", "known_error": "We have no test on magnets, and in our tests on 54 other crystals with direct gaps over 1.2 eV, it missed the refractive index measured below the gap by 3% on average."}, "notes": ["Spin–orbit coupling, which is left out, splits a partly filled f shell, and may change the gap and this spectrum markedly.", "The onsets share the error of HSE06's gap. We have no test on such magnets, and in our tests on four magnetic dioxides of actinides HSE06 missed the measured gap by 0.3 eV on average.", "Coordinates of k are in the reciprocal axes of the conventional cell.", "The remaining notes are on the crystal's structure and ground state.", "A partly filled 5f shell has several states in r²SCAN, and a calculation can end in one that is up to 0.1 eV per atom above the lowest, with another gap and another ranking of the magnetic orders.", "The ground state's moments on uranium and plutonium are the spins alone, without the orbital moments that spin–orbit coupling brings. The real moments on uranium and plutonium, and their order, may be quite different, or they may vanish.", "r²SCAN puts the filled 5f levels of plutonium too high and the empty ones too low, so the real gap may be much wider than r²SCAN's, as it was by 1.5 to 2 eV in our tests of three dioxides.", "r²SCAN+U can choose the wrong magnetic order, or give one to a crystal that really has none."], "caution": "Some of these results are doubtful; see the notes after them.", "structure": {"cell": {"a": 6.694, "b": 8.883, "c": 7.004, "beta": 92.75}, "sites": [["Na", "2i", 0, 0.2513, 0], ["U", "1g", 0.5, 0, 0.5], ["Pu", "1h", 0.5, 0.5, 0.5], ["Br", "2m", 0.2344, 0, 0.1655], ["Br", "2n", 0.2368, 0.5, 0.1712], ["Br", "4o", 0.2706, 0.2519, 0.6571]], "relaxed_in": "r²SCAN+U (U = 1 eV on uranium)", "starting_structure": "a calculated one from the Alexandria database"}, "values": {"refractive_index_at_long_wavelengths": 1.8, "electronic_permittivity": 3.25, "refractive_index_at_589_nm": 1.77, "refractive_index_at_589_nm_by_polarisation": {"along b": 1.72, "at 39° from a": 1.76, "at 42° from c": 1.84}, "birefringence_at_long_wavelengths": 0.122, "birefringence_at_589_nm": 0.114, "abbe_number": null, "onset_of_direct_absorption_at_1_per_μm_eV": 1.72, "onset_above_band_gap_eV": 0.02, "onset_of_direct_absorption_at_10_per_μm_eV": 1.73, "direct_absorption_at_589_nm_per_μm": 0.0052, "efficiency_of_an_ideal_solar_cell_0.5_μm_thick_by_direct_absorption_percent": 5.4}, "ground_state": {"method": "r²SCAN+U", "program": "dft", "energy_above_hull_meV_per_atom": 30, "magnetic_order": "ferromagnetic", "kind_of_order_is_decided_in_this_method": false}, "notes_on_the_results": {"notes": ["Every transition is moved up by 1.28 eV, which makes the least direct gap 1.72 eV, as in HSE06. That is also its band gap, to within 0.02 eV.", "The transition across r²SCAN+U's least direct gap, at the zone-boundary point k = (0.5, 0, 0), is forbidden or nearly so: its Kane energy 2|p|²/m is under 0.01 eV. No transition at that point up to 3.0 eV higher has a mean Kane energy of 1 eV. But absorption is strong just above that gap, so the transition across the least direct gap doesn't describe the edge.", "The polarisations' onsets lie close together: their spread, from where one reaches 1 per μm to where all do, is 0.02 eV.", "Up to 9 eV, the mean ε₂, smoothed by 0.1 eV, has 5 peaks, of which the lowest in energy and the most prominent are 0.30 at 3.3 eV, 0.97 at 5.0 eV, 3.5 at 7.2 eV and 3.5 at 8.1 eV.", "Light of 589 nm lies above the direct gap, so the index there is the real part of a complex one, which we haven't tested and which can change fast with the wavelength. The mean index rises by 0.1354 from 656 to 486 nm, for an Abbe number of 5.7, which doesn't count, since the crystal absorbs at or near those wavelengths.", "Sunlight (AM1.5G) offers 22.4 mA/cm² above the band gap of 1.70 eV, of which a film 500 nm thick on a mirror, with no reflection at its front, absorbs 4.3. With only the radiative loss of a perfect absorber with that gap, a film's efficiency would be 5.4%. That is as uncertain as the absorption near the edge.", "The shift exceeds the gap that it corrects, so the strength of the absorption near the edge is uncertain. Where that absorption is strong, the index is uncertain too, even at long wavelengths. In a magnet one shift for all transitions is crude, and those within an ion's own shell, which colour many such crystals, are missing. With uranium and Pu, spin–orbit coupling could lower the edge by anything from almost nothing to about 1.2 eV, and no value from this spectrum is corrected for that. If p, d or f levels of uranium and Pu form a band edge, spin–orbit coupling mixes them, which can brighten a weak or forbidden transition, though not one that parity forbids. r²SCAN+U misplaces the f levels of uranium and Pu, so the transitions from or to them are unreliable.", "The remaining notes are on the crystal's structure and ground state.", "The magnetic order is undecided, since the lowest states are too close to rank with confidence."]}, "run_times": {"this_property": ["HSE06 single point with band energies, 2 runs (12 atoms, 3×3×3 k-mesh, bands at 10 k-points, spin-polarised): 9.4 to 27 min each on 16 vCPUs (Intel Xeon).", "PBEsol+U single point, 2 runs (12 atoms, 8 k-points, spin-polarised): 21 to 58 s each on 4 vCPUs (Intel Xeon).", "PBEsol+U search for the lowest filling of the orbitals (12 atoms, 8 k-points, spin-polarised, light settings): 4.2 min on 4 vCPUs (Intel Xeon).", "r²SCAN+U single point with independent-particle optics, 2 runs (12 atoms, 96 k-points, spin-polarised): 3.0 min (1 k-point for the optics, 41 empty bands) and 12 min (96 empty bands, k·p interpolation between the k-points) on 16 vCPUs (Intel Xeon).", "Together these used 14 vCPU-hours."]}}